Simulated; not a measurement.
{"formula": "MnPd", "space_group": "P4/mmm", "property": "relaxed structure and ground state", "method": {"name": "OFR2", "program": "VASP 6.6.1", "in_general": "The crystal is relaxed with density functional theory in VASP, a plane-wave PAW code, using OFR2, a meta-GGA functional that takes the density's Laplacian in place of the orbitals' kinetic energy, with spin. DFT starts from a learned potential's guess (PET-MAD or PET-OMat) where that lies near the starting structure, and from the starting structure too where the guess goes far. A few collinear magnetic orders are tried wherever a moment survives, and the relaxation keeps the starting symmetry unless such an order lowers it. All this is at 0 K, for perfectly ordered crystals, without zero-point energy, spin–orbit coupling, a Hubbard U or long-range dispersion forces. VASP gives the energies, forces and stresses, and our own optimiser moves the atoms and the cell, with the stress corrected for the finite cutoff. In our tests 14 of 17 magnets with up to four atoms gave a result, for 4 to 38 core-hours each, and most larger ones hadn't after three hours on 16 CPUs. Its stress missed its energy's slope by enough to move the volumes of elemental H, Mn and Fe by 4 to 5%, and its forces on Zr were noisy by up to 0.08 eV/Å. Two elements that it doesn't take here converged in it to energies that seem too low by over 0.1 eV per atom, and a compound could do the same.", "caveats": ["In our tests this functional took one or more elements, which it isn't run on, to energies that seem too low by over 0.1 eV per atom. A compound could do the same."]}, "values": {"volume_Å3_per_atom": 14.09, "density_g_per_cm3": 9.51, "formation_energy_eV_per_atom": -0.358, "band_gap_eV": 0.0, "magnetic_order": "antiferromagnetic", "net_spin_moment_μB_per_formula_unit": 0.0, "largest_atomic_spin_moment_μB": 3.83}, "structure": {"cell": {"a": 2.775, "c": 3.658}, "sites": [["Mn", "1a", 0, 0, 0], ["Pd", "1d", 0.5, 0.5, 0.5]], "relaxed_in": "OFR2", "starting_structure": "a calculated one from the Materials Project", "before_relaxation": {"space_group": "Pm-3m", "cell": {"a": 3.11}, "sites": [["Mn", "1a", 0, 0, 0], ["Pd", "1b", 0.5, 0.5, 0.5]]}}, "measured": ["Measured at an unlisted temperature: a = 2.877 Å and c = 3.585 Å (Philosophical Magazine, Serie 8 16, 1063, 1967; COD 1522067). The relaxed volume is 5.1% smaller."], "notes_on_the_results": {"notes": ["Relaxed MnPd: space group P4/mmm, 2 atoms in the primitive cell, 14.09 Å³ per atom, 9.51 g/cm³", "The crystal began in space group Pm-3m with 2 atoms in the primitive cell, and lost some of that symmetry.", "Neighbours: Mn has 8 Pd at 2.68 Å and 4 Mn at 2.78 Å [cuboctahedron]. Pd has 8 Mn at 2.68 Å and 4 Pd at 2.78 Å [cuboctahedron].", "Formation energy: −0.358 eV per atom, from antiferromagnetic γ-Mn (space group I4/mmm, not its usual form) and fcc Pd (space group Fm-3m, ferromagnetic in OFR2, unlike the real metal).", "Magnetism: antiferromagnetic, with no net moment. Spins are opposed in all of the Mn–Mn pairs at 2.78 Å and in none at 3.66 Å. The spins form alternating (110) layers, 2.0 Å apart. The moments within atomic spheres, whose radii are about 0.4 of each atom's shortest bond and so grow with it, are Mn ±3.83 μB.", "This is the lowest state found from six collinear starts. On the structure relaxed from parallel spins, rougher runs with fewer k-points give the states these energies in meV per Mn, by the share of Mn–Mn pairs that are opposed: all at 3.09 Å, −49; this order (2/3 at 3.09 Å), −15.1; half at 3.09 Å, −6.6; 1/3 at 3.09 Å, −2.7; parallel, 0. With each relaxed and with the full k-points, this state lies 260 meV per Mn below parallel spins. The order that is lowest in the list was relaxed too, and ended clearly higher.", "This order ends lower than in the list, after a relaxation that strains the crystal by up to 17.0%.", "Band gap (OFR2): none, so it is a metal. Its electrons could fill whole bands, but these overlap the next by at least 1.82 eV. The density of states at the Fermi level, averaged over about 0.1 eV, is 0.11 per eV per atom."]}, "run_times": {"this_calculation": ["VASP, OFR2 single point, 10 runs (spin-polarised, light settings): from 43 s (2 atoms, 1,458 k-points) to 12 min (4 atoms, 864 k-points) on 4 vCPUs, summing to 43 min.", "VASP, OFR2 single point (8 atoms, 432 k-points, spin-polarised, light settings): 8.2 min on 16 vCPUs (Intel Xeon).", "The learned potential PET-OMat, finite-difference Hessian to precondition DFT's relaxation, 9 runs: from 9 s (2 atoms) to 17 s (4 atoms) on 4 vCPUs, summing to 1.7 min.", "VASP, OFR2 relaxation (2 atoms, 1,458 k-points, spin-polarised, 2 steps): 11 min on 4 vCPUs (Intel Xeon).", "VASP, OFR2 relaxation, 8 runs (spin-polarised): from 7.3 min (4 atoms, 360 k-points, 4 steps) to 1.9 h (4 atoms, 360 k-points, 12 steps) on 16 vCPUs, summing to 4.8 h.", "VASP, OFR2 single point with band energies (4 atoms, 1,936 k-points, bands at 194 k-points, spin-polarised): 9.0 min on 16 vCPUs (AMD EPYC).", "Together these used 85 vCPU-hours."]}}